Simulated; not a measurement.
{"formula": "RbK2RuO4", "space_group": "I-4", "property": "refractive index and optical absorption", "method": {"name": "r²SCAN by independent particles, moved to HSE06's gap, without excitons, local fields, phonons or spin–orbit coupling", "program": "dft", "known_error": "We have no test on magnets, and in our tests on 54 other crystals with direct gaps over 1.2 eV, it missed the refractive index measured below the gap by 3% on average."}, "notes": ["The onsets share the error of HSE06's gap. In our one test on a magnet of a 4d or 5d metal HSE06's gap was about 2 eV wider than the measured one, and in 44 magnetic insulators of 3d metals it missed by 0.7 eV on average.", "The remaining notes are on the crystal's structure and ground state.", "r²SCAN can choose the wrong magnetic order, or give one to a crystal that really has none."], "caution": "Some of these results are doubtful; see the notes after them.", "values": {"refractive_index_at_long_wavelengths": 1.83, "electronic_permittivity": 3.35, "refractive_index_at_589_nm": 1.97, "refractive_index_at_589_nm_by_polarisation": {"across c": 2.07, "along c": 1.76}, "birefringence_at_long_wavelengths": 0.192, "birefringence_at_589_nm": 0.307, "abbe_number": null, "onset_of_direct_absorption_at_1_per_μm_eV": 2.35, "onset_above_band_gap_eV": 0.03, "onset_of_direct_absorption_at_10_per_μm_eV": 2.74, "direct_absorption_at_589_nm_per_μm": 0, "efficiency_of_an_ideal_solar_cell_0.5_μm_thick_by_direct_absorption_percent": 13.8}, "structure": {"cell": {"a": 6.184, "c": 8.49}, "sites": [["Rb", "2a", 0, 0, 0], ["K", "2b", 0, 0, 0.5], ["K", "2c", 0, 0.5, 0.25], ["Ru", "2d", 0, 0.5, 0.75], ["O", "8g", 0.1825, 0.2965, 0.6695]], "relaxed_in": "r²SCAN", "starting_structure": "a calculated one from the Alexandria database"}, "ground_state": {"method": "r²SCAN", "program": "dft", "energy_above_hull_meV_per_atom": 79, "magnetic_order": "antiferromagnetic"}, "notes_on_the_results": {"notes": ["Every transition is moved up by 1.44 eV, which makes the least direct gap 2.35 eV, as in HSE06. The band gap in HSE06 is 2.31 eV, and without phonons nothing is absorbed between the two.", "The transition across r²SCAN's least direct gap is weak: its Kane energy 2|p|²/m is 0.02 eV, as a mean over polarisations (0.03 across c and 0.00 along c). No transition at that point up to 3.0 eV higher has a mean Kane energy of 1 eV.", "The polarisations' onsets lie close together: their spread, from where one reaches 1 per μm to where all do, is 0.02 eV.", "Up to 9 eV, the mean ε₂, smoothed by 0.1 eV, has 9 peaks, of which the lowest in energy and the most prominent are 1.0 at 2.5 eV, 4.1 at 5.2 eV, 5.0 at 6.6 eV and 4.5 at 8.2 eV.", "The mean index doesn't rise from 656 nm to 486, where it is 1.92 and 1.82, so it has no Abbe number.", "The mean indices, the absorption, its onsets and the efficiency are from n and k averaged over the three principal polarisations, whose permittivities are the eigenvalues of the complex tensor. The electronic permittivity is the mean of those eigenvalues in the static limit, and so needn't be the mean index squared.", "Sunlight (AM1.5G) offers 8.8 mA/cm² above the band gap of 2.31 eV, of which a film 500 nm thick on a mirror, with no reflection at its front, absorbs 7.5. With only the radiative loss of a perfect absorber with that gap, a film's efficiency would be 13.8%. That is as uncertain as the absorption near the edge.", "The shift exceeds the gap that it corrects, so the strength of the absorption near the edge is uncertain. Where that absorption is strong, the index is uncertain too, even at long wavelengths. In a magnet one shift for all transitions is crude, and those within an ion's own shell, which colour many such crystals, are missing.", "The order of its spins splits polarisations that the given structure makes alike, so the spread of the onsets is unsure, and the birefringence may owe something to that order.", "The remaining notes are on the crystal's structure and ground state.", "Without a U, the gap in r²SCAN of a compound with moments on an open d shell can be several times too narrow.", "The ground state leaves out spin–orbit coupling, which is strong on Ru, and can change or remove the moments, and with them the order and any gap."]}, "run_times": {"this_property": ["HSE06 single point with band energies (16 atoms, 30 k-points, bands at 6 k-points, spin-polarised): 63 s on 16 vCPUs (Intel Xeon).", "r²SCAN single point with independent-particle optics (16 atoms, 108 k-points, 140 bands, k·p interpolation between the k-points, spin-polarised): 66 s on 16 vCPUs (Intel Xeon).", "r²SCAN single point with independent-particle optics (16 atoms, 108 k-points, 1 k-point for the optics, 33 empty bands, spin-polarised): 41 s on 16 vCPUs (Intel Xeon).", "Together these used 45 vCPU-minutes."]}}